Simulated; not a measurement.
{"step": "Rh(CH2CHCHCH2)(Cp)* → Rh(CH2CHCHCH)(Cp)* + H*", "covered_by": "(Cp)*, 3 in the cell, or 1.9 a nm²", "abbreviations": {"Cp": "cyclopentadienyl, C5H5"}, "face": "Rh(111)", "about": "Part of a network of reactions for the thermal atomic layer deposition of Rh on itself. The slab was cut from the crystal at rev-vdW-DF2's lattice (a = 3.811 Å), and is 6.6 Å thick, with its lowest 50% of atoms held. In rev-vdW-DF2's tests of this slab with Cl, CO and an adatom, a finer k-mesh than the energies' moved an energy of adsorption by up to 0.01 eV (0.6%), a wider cell (where the site was the same) by 0.04 eV (2.1%), and more held layers by 0.06 eV (3.0%), where the percentages are of those energies' mean size. The clean slab has no moment in rev-vdW-DF2, but r²SCAN+rVV10 has a magnetic state that is 3 meV an atom lower, which isn't used.", "method": "Plane-wave PAW DFT in our DFT code. rev-vdW-DF2 made the structures and vibrations, from starts that learned potentials proposed, and r²SCAN+rVV10, optB88-vdW and RPBE are single points on those structures. optB88-vdW is close kin to rev-vdW-DF2, so their agreement shows little. RPBE has no dispersion, so it binds large fragments too weakly, to the slab and to each other. A star marks what is adsorbed. Energies are electronic, with no zero-point energy unless they say so. PET-MAD ran with D3 dispersion. The slab is Rh100, with its lowest 50 atoms held, in a cell of 1.57 nm² by 25 Å, with a dipole correction. Its k-mesh is 2×2 shifted for structures and 3×3 for energies, which are extrapolated from a Gaussian smearing of 0.2 eV. Each energy had a search for lower electronic states. rev-vdW-DF2's also tested for a magnet, and the other methods have spin only where it found one. In a bond or a structure the slab's atoms are marked (s) and the layer's (l), and z is from the slab's highest atom under the layer alone. Atoms count as bonded within 1.22 times the sum of their covalent radii plus 0.1 Å, and hollows of different stacking aren't told apart. Wavenumbers are with the slab held still, so by the reduced mass the stretch of a bond to one of its atoms is too low, by up to about half where that atom is much the lighter. The layer is held still too, so the stretch of a heavy atom's bond to one of its light atoms can be several times too low. The layer's copies are spectators, and whatever the equation names is added to them. Every structure has that same count, which stay whole on the slab but are arranged anew, and its energy is taken against the layer alone, as its own search arranged it, which needn't be the lowest way. What is added can squeeze the spectators into the rest of a small cell, which can cost more than on a wide face at this coverage. Only a metal atom that is added, bare or in a complex, may bond to spectators, and not if one of its ligands is their like. Any other bond to one counts as another species, and so as another step. Whether such a layer would form, or last at a process's temperature, isn't tested here. Each reactant and product is at its lowest found, in a cell of its own with the whole layer. But Rh(CH2CHCHCH2)(Cp)* was sought by landing the free molecule, so a lower form may lie behind a barrier. A path may pass through such a form, and the values still count from the given one.", "the_layer_alone_in_rev-vdW-DF2": {"copies_by_their_bonds": {"C to 1 Rh (×5)": 3}}, "search": "The learned potential PET-MAD began 18 scans and 40 guesses with the bonds half made, tried tops in 112 further arrangements of the spectators, and refined the lowest. DFT tried 3 of its lowest paths, and a lower one may exist. Moves between sites, of the spectators too, are taken to be faster than the step.", "known_errors": ["Against 15 barriers of small molecules on Ru, Rh, Ir and NiAl, derived from measurements (three are those of functionals that match molecular beams, one of them RPBE), the mean absolute error was 0.41 eV (46% of the mean size) in rev-vdW-DF2, 0.50 (55%) in r²SCAN+rVV10, 0.35 (39%) in optB88-vdW and 0.16 (18%) in RPBE. On average rev-vdW-DF2 put the 7 from the gas 0.56 eV (77%) too low, the 5 splittings on the surface 0.29 eV (31%) too low and the 3 recombinations 0.28 eV (22%) too high. In rev-vdW-DF2, 29 differences between them of over 0.2 eV (0.87 on average) were 58% off, and 86% had the right sign. So rev-vdW-DF2 missed our pass mark (0.2 eV and 25%, with differences under 50% off and 85% right in sign). RPBE met it. Trends between faces are barely tested. No measured case had a halogen, a precursor or a large ligand, or was on Mo or a silicide.", "In all 26 whole reactions that were checked against tabulated enthalpies (of metal halides, carbonyls and RuO₄), all four methods put the way from the gaseous precursor to the film too far uphill, by a mean 1.6 to 1.9 eV a molecule (47% to 57% of the mean size). Their spread doesn't show this error, and how it's shared among the steps is unknown.", "That check is of clean faces. Among spectators only two values were checked, water's binding among O on Ru and CO's barrier to burning among O on Rh (with 0.44 of a layer, against the measured 0.5), and the mean absolute error was 0.18 eV (20% of the mean size) in rev-vdW-DF2, 0.33 (37%) in r²SCAN+rVV10, 0.18 (21%) in optB88-vdW and 0.27 (30%) in RPBE. These are too few for a pass.", "A lower arrangement may exist. A fragment that is no step's reactant has seldom had such a start.", "Of 161 random states and tops on covered faces, a search twice as long from another seed found one lower by over 0.1 eV for 29 (18%), by 1.12 eV at most, and only a higher one for 25. It found one for 1 of the 2 that had none.", "In 14 random cases with no spin in the narrower cells, VASP's r²SCAN+rVV10 gave the saddles' heights over their two ends within 0.008 eV of this program's on average (1.0% of their mean size), and 0.04 eV at worst."], "outcome": "The top is a saddle that was converged on DFT's forces, with a negative curvature along its mode. DFT relaxations from its two sides gave the structures before and after it. Those could stop at 0.05 eV/Å, so either may be a shelf and no true minimum.", "top_above_the_reactants_eV": {"covered": {"rev-vdW-DF2": 0.62, "r²SCAN+rVV10": 0.52, "optB88-vdW": 0.75, "RPBE": 0.78, "range": "0.26 eV, 39% of their mean size (0.23 eV without RPBE)"}, "clean": {"rev-vdW-DF2": 0.63, "r²SCAN+rVV10": 0.57, "optB88-vdW": 0.76, "RPBE": 0.95}}, "top_above_the_free_molecule_eV": {"covered": {"rev-vdW-DF2": -1.04, "r²SCAN+rVV10": -1.52, "optB88-vdW": -0.9, "RPBE": 2.18, "range": "3.70 eV, 262% of their mean size (0.62 eV without RPBE)", "signs": "differ, but only by RPBE's"}, "clean": {"rev-vdW-DF2": -2.21, "r²SCAN+rVV10": -2.72, "optB88-vdW": -2.04, "RPBE": 0.38}}, "rise_of_the_top_from_the_clean_face_eV": {"rev-vdW-DF2": 1.17, "r²SCAN+rVV10": 1.2, "optB88-vdW": 1.14, "RPBE": 1.8, "range": "0.66 eV, 50% of their mean size (0.06 eV without RPBE)", "signs": "agree"}, "entrance": "PET-MAD pressed the molecule through the layer onto the slab and lifted it off in several ways, and DFT relaxed only the highest point of the lowest one or two, with the height of its centre held and springs that keep its bonds from stretching far, which can raise it. A point whose layer then moved by over 0.8 Å is passed over, so the easiest way in may be lower. It lay 4.7 Å from the slab, and at -0.33 eV against the free molecule in rev-vdW-DF2. So no clear barrier over the gas was seen, but the potential may hide one further in.", "rates": {"about": "By transition-state theory, at kT/h over the highest in free energy of the top and the two sides, with no tunnelling, diffusion or count of equivalent paths. Where two fragments meet, a constant is per site, and is to be multiplied by both coverages. The adsorbate's atoms vibrate harmonically on a rigid slab, with imaginary modes and those under 50 cm⁻¹ raised to that, which understates the entropy of what is loosely bound. They leave out the layer's own vibrations and the entropy of its arrangements. The products apart have no energy here, so no rise to them is counted.", "°C": [200, 300, 400], "forward": {"rev-vdW-DF2_zero_point_change_to_the_top_eV": -0.18, "rev-vdW-DF2_prefactor_over_the_top_at_300_°C_per_s": "4.4e+12", "log10_rate_constant_per_s": {"rev-vdW-DF2": [7.9, 8.8, 9.4], "r²SCAN+rVV10": [8.9, 9.6, 10.1], "optB88-vdW": [6.4, 7.6, 8.4], "RPBE": [6.1, 7.3, 8.2], "range": [2.8, 2.3, 1.9], "range_without_RPBE": [2.5, 2.0, 1.7]}}, "from_the_gas": {"about": "Of an ideal gas that is trapped at every collision, and then either leaves or takes this step, on 15 sites a nm². It assumes a free way to where the path begins, which may be a ready hole in the layer, so the real chance may be orders of magnitude lower.", "collisions_per_site_and_s_at_10_Pa": [5400.0, 4900.0, 4500.0], "log10_chance_per_collision_if_the_way_in_is_free": {"rev-vdW-DF2": [0.0, 0.0, 0.0], "r²SCAN+rVV10": [0.0, 0.0, 0.0], "optB88-vdW": [0.0, 0.0, 0.0], "RPBE": [-27.9, -24.0, -21.2], "range": [27.9, 24.0, 21.2], "range_without_RPBE": [0.0, 0.0, 0.0]}}}, "in_rev-vdW-DF2": {"apart": {"Rh(CH2CHCHCH2)(Cp)*": "Rh to 4 Rh; C to 1 Rh (×4)", "H*": "H to 3 Rh"}, "along_the_path": {"before": {"eV_against_the_top_on_the_structures_mesh": -0.63, "parting_C2–H3_Å": 1.09, "bonded": "Rh to 3 Rh; C to 1 Rh (×2); C to 2 Rh"}, "top": {"eV_against_the_top_on_the_structures_mesh": 0.0, "parting_C2–H3_Å": 1.54, "bonded": "Rh to 3 Rh; C to 2 Rh (×2); H to 1 Rh; C to 1 Rh (×2)"}, "after": {"eV_against_the_top_on_the_structures_mesh": -0.68, "parting_C2–H3_Å": 2.91, "bonded": "Rh to 3 Rh; C to 2 Rh (×2); H to 3 Rh; C to 1 Rh (×2)"}}, "at_the_top": {"bonds_to_the_slab_Å": {"Rh1–Rh(s)": [2.49, 2.7, 2.82], "C2–Rh(s)": [2.08, 2.31], "H3–Rh(s)": [1.61], "C14–Rh(s)": [2.19], "C16–Rh(s)": [2.18, 2.4], "C18–Rh(s)": [2.15]}, "own_bonds_Å": {"Rh1–C2": 2.49, "Rh1–C5": 2.16, "C2–C5": 1.45, "Rh1–C7": 2.16, "C5–C7": 1.43, "Rh1–C9": 2.19, "C7–C9": 1.42, "Rh1–C12": 2.14, "C12–C14": 1.47, "C14–C16": 1.45, "C16–C18": 1.48, "Rh1–C20": 2.18, "C12–C20": 1.45, "C18–C20": 1.5}, "bader_charge_e": -0.32, "bader_charges_e": {"Rh1": 0.34, "C2": -0.23, "C5": -0.08, "C7": -0.07, "C9": -0.1, "C12": -0.08, "C14": -0.08, "C16": -0.14, "C18": -0.08, "C20": -0.08}, "work_function_eV": {"the_layer_alone": 4.02, "with_it": 3.67}, "wavenumbers_cm-1": "768i 63 77 115 143 169 195 202 216 243 310 312 334 356 378 398 415 500 552 556 583 658 694 719 749 764 782 804 827 841 862 875 891 916 922 968 978 982 1015 1029 1049 1115 1171 1187 1196 1222 1271 1292 1342 1358 1389 1458 1927 2694 3021 3034 3042 3044 3052 3060 3067 3096 3101", "to_the_nearest_spectators_Å": ["H6–H(l) 1.91", "H4–C(l) 2.29", "H11–H(l) 2.30"], "structure_Å": "Rh1 0.00 0.00 1.96; C2 1.69 -1.81 1.70; H3 3.18 -2.17 1.59; H4 1.18 -2.75 1.95; C5 1.70 -0.96 2.88; H6 2.58 -0.37 3.14; C7 0.60 -0.97 3.79; H8 0.68 -0.37 4.70; C9 -0.66 -1.51 3.40; H10 -1.52 -1.31 4.03; H11 -0.74 -2.41 2.78; C12 0.18 1.86 2.98; H13 0.73 1.66 3.90; C14 0.53 3.04 2.18; H15 1.43 3.62 2.39; C16 -0.71 3.65 1.74; H17 -0.84 4.76 1.83; C18 -1.83 2.72 2.01; H19 -2.74 3.12 2.46; C20 -1.23 1.59 2.80; H21 -1.85 1.11 3.55; Rh(s) 1.58 0.42 -0.19; Rh(s) -1.16 0.37 -0.21; Rh(s) 0.24 -1.92 -0.09; Rh(s) 2.90 -1.95 0.02; Rh(s) 0.30 2.74 0.03; Rh(s) -1.10 5.05 -0.17; Rh(s) -2.44 2.64 -0.05; H(l) 3.10 1.28 2.34; C(l) 0.91 -5.02 2.00; H(l) -2.67 -3.62 2.44"}}, "notes": ["The two faces' tops are bound in unlike ways, so their difference includes a change of path.", "In RPBE the reactant lies above the free molecule at this structure, so barriers and rates from that state mean little there."], "doubts": ["Some of these results are doubtful; see the notes after them."], "notes_on_the_results": {"doubts": ["Rh(CH2CHCHCH2)(Cp)* has a ring that lies on the surface, and holds its Rh by only one carbon, so it's well on the way to splitting.", "In rev-vdW-DF2 1 of 5 starts of Rh(CH2CHCHCH2)(Cp)* didn't stay as they were. The lowest of those became Rh(CH2CHCHCH2)* + (Cp)*, 0.58 eV below the given state, which may be short-lived.", "Rh(CH2CHCHCH2)(Cp)* on the clean face has a ring that lies on the slab, and holds its Rh by only one carbon, so it's well on the way to splitting.", "In rev-vdW-DF2 2 of 5 starts of Rh(CH2CHCHCH2)(Cp)* on the clean face didn't stay as they were. The lowest of those became Rh(CH2CHCHCH2)* + (Cp)*, 0.44 eV below the given state, which may be short-lived."]}, "run_times": ["a search for a fragment's layers with the learned potential PET-MAD (160 atoms): 1,438 s on 16 vCPUs (AMD EPYC).", "anneals by molecular dynamics, and relaxations with a learned potential, and not DFT (130 atoms): 100 s on one shared H100.", "relaxations with a learned potential, and not DFT (130 atoms): 1 s on one shared H100.", "rev-vdW-DF2 relaxation of a slab in our DFT code, 4 runs (130 atoms): 118 to 147 s each on 16 vCPUs (AMD EPYC).", "rev-vdW-DF2 single point on a slab in our DFT code, with a search for lower electronic states, 3 runs (130 to 151 atoms): 117 to 1,756 s each on 16 vCPUs (AMD EPYC, Intel Xeon).", "a search for a fragment's poses with the learned potential PET-MAD (121 atoms): 1,165 s on 16 vCPUs (AMD EPYC).", "a search for a step's saddles with the learned potential PET-MAD, 2 runs (121 to 151 atoms): 2,154 to 3,633 s each on 16 vCPUs (AMD EPYC, Intel Xeon).", "a search for a fragment's poses among spectators with the learned potential PET-MAD (151 atoms): 1,958 s on 16 vCPUs (AMD EPYC).", "rev-vdW-DF2 search for a saddle and its ends in our DFT code, with the learned potential PET-MAD choosing the steps (151 atoms): 2,414 s on 16 vCPUs (Intel Xeon).", "r²SCAN+rVV10 single point on a slab in our DFT code, with a search for lower electronic states, 2 runs (130 to 151 atoms): 287 to 1,360 s each on 16 vCPUs (AMD EPYC, Intel Xeon).", "optB88-vdW single point on a slab in our DFT code, with a search for lower electronic states, 2 runs (130 to 151 atoms): 89 to 101 s each on 16 vCPUs (AMD EPYC).", "RPBE single point on a slab in our DFT code, with a search for lower electronic states, 2 runs (130 to 151 atoms): 79 to 107 s each on 16 vCPUs (AMD EPYC).", "rev-vdW-DF2 force constants of an adsorbate by finite differences in our DFT code, 4 runs (151 atoms): 1,277 to 3,059 s each on 16 vCPUs (AMD EPYC, Intel Xeon)."]}